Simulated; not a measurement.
{"formula": "NaMo(SO4)2", "space_group": "P-3", "property": "electric field gradients and quadrupole couplings", "method": {"name": "r²SCAN+U (U = 2.7 eV on Mo)", "program": "dft", "known_error": "In our tests on 74 crystals, none a known magnet or with a U, 83 quadrupole couplings lay typically 10% from the measured ones, but small ones can be far off, and in four salts with nearly degenerate d orbitals Fe's Mössbauer splittings were mostly 1.6 to 3 times too large."}, "notes": ["The gradients are for atoms at rest. Vzz is the tensor's principal value of largest size. A coupling is the size of eQVzz/h, for the isotope's tabulated quadrupole moment Q (Stone, IAEA, INDC(NDS)-0833, 2021). A site's number counts its element's sites in the structure's order.", "The gradients are those of the magnetic state, whose order, uneven filling of the orbitals or slight distortion can give a site a gradient or an asymmetry that the structure's symmetry forbids. Where it makes a site's atoms differ, the largest is given. An NQR line leaves out the hyperfine field of that order, which would split it.", "The remaining notes are on the crystal's structure and ground state.", "The gap in r²SCAN+U may be too narrow, but a U on Mo or W can also open a gap in a crystal that is really a metal.", "r²SCAN+U can choose the wrong magnetic order, or give one to a crystal that really has none."], "caution": "The crystal's structure or ground state is in some doubt; see the notes after the results.", "values": {"sites": {"Na": {"Vzz_1e21_V_per_m2": 0.5, "asymmetry": 0.0, "Vzz_axis": "along c", "isotope": "23Na", "quadrupole_coupling_size_MHz": 1.25, "highest_NQR_line_MHz": 0.626}, "Mo": {"Vzz_1e21_V_per_m2": -3.5, "asymmetry": 0.0, "isotope": "95Mo", "quadrupole_coupling_size_MHz": 1.86, "highest_NQR_line_MHz": 0.559}, "S": {"Vzz_1e21_V_per_m2": -3.72, "asymmetry": 0.0, "isotope": "33S", "quadrupole_coupling_size_MHz": 6.24, "highest_NQR_line_MHz": 3.12}, "O1": {"Vzz_1e21_V_per_m2": 12.6, "asymmetry": 0.0, "isotope": "17O", "quadrupole_coupling_size_MHz": 7.77, "highest_NQR_line_MHz": 2.33}, "O2": {"Vzz_1e21_V_per_m2": 14.4, "asymmetry": 0.16, "isotope": "17O", "quadrupole_coupling_size_MHz": 8.9, "highest_NQR_line_MHz": 2.66}}}, "structure": {"cell": {"a": 4.836, "c": 7.566}, "sites": [["Na", "1a", 0, 0, 0], ["Mo", "1b", 0, 0, 0.5], ["S", "2d", "1/3", "2/3", 0.2559], ["O", "2d", "1/3", "2/3", 0.0651], ["O", "6g", 0.0584, 0.3644, 0.3237]], "relaxed_in": "r²SCAN+U (U = 2.7 eV on Mo)", "starting_structure": "a calculated one from the Alexandria database"}, "ground_state": {"method": "r²SCAN+U", "program": "dft", "energy_above_hull_meV_per_atom": 0, "magnetic_order": "ferromagnetic", "kind_of_order_is_decided_in_this_method": false}, "notes_on_the_results": {"notes": ["The remaining notes are on the crystal's structure and ground state.", "The magnetic order is undecided, since the lowest states are too close to rank with confidence."]}, "run_times": {"this_property": ["r²SCAN+U single point with electric field gradients (12 atoms, 288 k-points, spin-polarised): 10 s on 16 vCPUs (Intel Xeon)."]}}